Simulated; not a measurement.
{"title": "Cl* + H* → HCl(g), at the two atoms of the upper terrace's last dimer (Si–Cl and Si–H) on otherwise H-covered Si(001)-2×1 with rebonded SB steps", "sort": "recombinative desorption", "process": "epitaxy on Si from the vapour, or its doping, pretreatment or contamination", "equation": "Cl* + H* → HCl(g)", "surface": "H-covered Si(001)-2×1 with rebonded SB steps: a strip of the top layer, three dimers long, that repeats every eight surface spacings. The steps cross its dimer rows, and the lower terrace's first atoms are bonded to their edges. Each dangling bond bears H, except at the reacting site. The site is the two atoms of the upper terrace's last dimer (Si and Si), of which the first bears Cl and the second H. In the equation, * marks a group on the surface.", "series": [{"series": "recombinative desorption, as the site changes (reaction: Cl* + H* → HCl(g); crystal: Si; face: (001)-2×1 with rebonded SB steps; cover of the other sites: H)", "what_changes": "the site", "here": "at the two atoms of the upper terrace's last dimer (Si–Cl and Si–H)"}, {"series": "recombinative desorption, as the reaction changes (crystal: Si; face: (001)-2×1 with rebonded SB steps; cover of the other sites: H; site: the two atoms of the upper terrace's last dimer)", "what_changes": "the reaction", "here": "Cl* + H* → HCl(g), at the two atoms of the upper terrace's last dimer (Si–Cl and Si–H)"}, {"series": "recombinative desorption, as the cover of the other sites changes (reaction: Cl* + H* → HCl(g); crystal: Si; face: (001)-2×1 with rebonded SB steps; at the two atoms of the upper terrace's last dimer (Si–Cl and Si–H))", "what_changes": "the cover of the other sites", "here": "H"}, {"series": "recombinative desorption, as the site's atoms change (reaction: Cl* + H* → HCl(g); crystal: Si; face: (001)-2×1 with rebonded SB steps; cover of the other sites: H; site: the two atoms of the upper terrace's last dimer)", "what_changes": "the site's atoms", "here": "at the two atoms of the upper terrace's last dimer (Si–Cl and Si–H)"}], "method": {"slab": "The slab has 7 atomic layers, and was built at the bulk's r²SCAN+rVV10 lattice constants. Its lowest two layers are held, as is the underside's ending of H. The top's reconstruction and cover were chosen, and weren't tested against others. For this record DFT relaxed all but the 128 held atoms of the slab's 296 (Si₂₀₄H₉₁Cl), in a periodic cell of 15.37 by 30.75 Å at 90° (4.73 nm²) that is 25 Å high.", "dft": "Plane-wave PAW DFT in our DFT code, with a cutoff of 510 eV (around which the plane waves fade out), the single k-point (0.25, 0.25), Gaussian smearing of 0.02 eV and a dipole correction. Each gas is one molecule in a box, at the same cutoff. Structures were converged on r²SCAN+rVV10's own forces, to 0.03 eV/Å unless a doubt says otherwise, by our optimiser, in which a learned potential only chooses the next point. Each energy is then a single point with a search for lower electronic states, magnetic ones included. The values in HSE06-D3(BJ), rev-vdW-DF2 and RPBE are such single points on r²SCAN+rVV10's structures, and not those methods' own minima or saddles. RPBE has no dispersion term, so can put a state that dispersion binds, as it does a large adsorbed molecule, far too high.", "search": "Paths were searched with the potential PET-MAD (PET-MAD-S 1.6, learned from r²SCAN without spin), with D3(BJ) added. From 3 choices of reacting atoms it relaxed 95 poses with the bonds half made, tried to climb from 3 of them to saddles, and drove the bonds from 10 other starts, and found 7 paths, repeats included. One of the lowest paths was then tried in DFT. Each saddle has a negative curvature in DFT, and was followed down on both sides. A lower path, or another reaction altogether, may exist.", "clusters": "A value “on a cluster” is the slab's in HSE06-D3(BJ), plus the named method's less HSE06-D3(BJ)'s on H13ClSi9, which is cut from each structure around the reacting atoms, with H on its 12 cut bonds. A gas is its own cluster. Those runs are our DFT code's, all-electron and scalar-relativistic, with the functionals in x2c-TZVPPall with added diffuse functions, and with no counterpoise correction. CCSD(T) is on restricted Hartree–Fock orbitals, with a frozen core and frozen natural orbitals, in x2c-TZVPPall, and MP2 adds the step to x2c-QZVPPall with diffuse functions, without extrapolating. Whatever the cluster leaves out, such as most of a molecule's binding by dispersion, stays the hybrid's. As a test of the cut, the change from r²SCAN+rVV10 to HSE06-D3(BJ) in the barrier differs by 0.04 eV between cluster and slab, or 2% of that value.", "zero_point_terms": "They are harmonic, from the vibrations of 8 atoms at and around the reacting bonds, with all the others held. Each is for r²SCAN+rVV10's own states, and needn't suit a method whose value is between others."}, "known_errors": ["This sort of step missed our check against measurements. Against 6 measured barriers to the desorption of H₂ from Si, Ge and diamond, and of HCl and HBr from Ge, with zero-point terms added and the lowest of our mechanisms for each, r²SCAN+rVV10 was off by 0.33 eV on average (15% of their mean size), and too high in 4. On the same structures the error was 0.34 eV (15%) in HSE06-D3(BJ), 0.43 eV (19%) in rev-vdW-DF2, 0.49 eV (21%) in RPBE. Of 8 differences over 0.3 eV between those cases, r²SCAN+rVV10 had the right sign in 8, and was off by 0.63 eV (39%) on average. Most of the references rest on desorption peaks with an assumed prefactor, and are uncertain by about 15%. The largest misses, on diamond, are each for one mechanism. ", "In 94 random steps of this kind, a second search with two to four times the tries found a path more than 0.1 eV lower, or one with no barrier, in 6, where barriers averaged 1.0 eV. Six slower ones hadn't ended, and neither search can find a mechanism that wasn't among its routes.", "On our structures, mostly of non-metals, VASP's single points repeated 133 of r²SCAN+rVV10's barriers to 0.008 eV on average (1% of their mean size), and 159 reaction energies to 0.012 eV (1%). A finer k-mesh moved such values by under 0.01 eV on average (under 1%), and by 0.17 eV at most.", "Energies are electronic ones, extrapolated to no smearing, with no zero-point, thermal or entropy terms and no spin–orbit coupling. They hold for this slab and coverage, and the slab's size wasn't varied for this case."], "doubts": ["Some of these results are doubtful; see the notes after them."], "reacting_bonds": {"site_and_mechanism": "the two groups join and leave", "bonds_to_form": ["Cl296–H295"], "bonds_to_break": ["Si4–H295"], "bonds_free_to_break_or_stay": ["Si3–Cl296"]}, "outcome": "One saddle was found on the path. The path's largest rise is from the surface before the step to the products apart.", "values": [{"quantity": "barrier", "definition": "The energy of the saddle less that of the surface before the step.", "eV": {"r²SCAN+rVV10": 2.72, "CCSD(T) on a cluster": 2.75, "HSE06-D3(BJ)": 2.63, "rev-vdW-DF2": 2.47, "RPBE": 2.43, "ωB97M-V on a cluster": 2.83}, "agreement": "The slab's 3 methods with dispersion span 0.25 eV, or 9% of r²SCAN+rVV10's value.", "zero_point_term_to_add_eV": {"r²SCAN+rVV10": -0.06}}, {"quantity": "reverse barrier", "definition": "The energy of the saddle less that of the path's end.", "eV": {"r²SCAN+rVV10": 0.03, "CCSD(T) on a cluster": 0.08, "HSE06-D3(BJ)": 0.03, "rev-vdW-DF2": 0.01, "RPBE": 0.01, "ωB97M-V on a cluster": 0.0}, "agreement": "The slab's 3 methods with dispersion span 0.02 eV.", "zero_point_term_to_add_eV": {"r²SCAN+rVV10": -0.01}}, {"quantity": "largest rise", "definition": "Each method's own largest rise from one state to a later one, between the reactants and the products, among the states that it calculated. In r²SCAN+rVV10 it's from the surface before the step to the products apart.", "eV": {"r²SCAN+rVV10": 2.94, "CCSD(T) on a cluster": null, "HSE06-D3(BJ)": 2.9, "rev-vdW-DF2": 2.74, "RPBE": 2.5, "ωB97M-V on a cluster": null}, "agreement": "The slab's 3 methods with dispersion span 0.20 eV, or 7% of r²SCAN+rVV10's value.", "zero_point_term_to_add_eV": {"r²SCAN+rVV10": -0.08}}, {"quantity": "reaction energy", "definition": "The energy of the products apart less that of the surface before the step. It's negative where the step releases energy. The surface after is the lowest of 3 relaxed forms.", "eV": {"r²SCAN+rVV10": 2.94, "CCSD(T) on a cluster": null, "HSE06-D3(BJ)": 2.9, "rev-vdW-DF2": 2.74, "RPBE": 2.5, "ωB97M-V on a cluster": null}, "agreement": "The slab's 3 methods with dispersion agree on the sign, and span 0.20 eV, or 7% of r²SCAN+rVV10's value. RPBE, without dispersion, has the same sign as r²SCAN+rVV10.", "zero_point_term_to_add_eV": {"r²SCAN+rVV10": -0.08}}, {"quantity": "reaction energy before anything leaves", "definition": "The energy of the path's end less that of the surface before the step.", "eV": {"r²SCAN+rVV10": 2.69, "CCSD(T) on a cluster": 2.67, "HSE06-D3(BJ)": 2.6, "rev-vdW-DF2": 2.46, "RPBE": 2.42, "ωB97M-V on a cluster": 2.83}, "agreement": "The slab's 3 methods with dispersion agree on the sign, and span 0.23 eV, or 9% of r²SCAN+rVV10's value. RPBE, without dispersion, has the same sign as r²SCAN+rVV10.", "zero_point_term_to_add_eV": {"r²SCAN+rVV10": -0.05}}, {"quantity": "desorption energy of what leaves", "definition": "The energy of the products apart less that of the path's end. It includes the surface's relaxation afterwards, and no barrier to it was searched for.", "eV": {"r²SCAN+rVV10": 0.25, "CCSD(T) on a cluster": null, "HSE06-D3(BJ)": 0.3, "rev-vdW-DF2": 0.28, "RPBE": 0.08, "ωB97M-V on a cluster": null}, "agreement": "The slab's 3 methods with dispersion agree on the sign, and span 0.05 eV, or 20% of r²SCAN+rVV10's value. RPBE, without dispersion, has the same sign as r²SCAN+rVV10.", "zero_point_term_to_add_eV": {"r²SCAN+rVV10": -0.03}}], "rate_constants": {"about": "log₁₀ of rates in s⁻¹ over one saddle at one site, by harmonic transition-state theory. Each takes its method's energies, and r²SCAN+rVV10's quantum vibrations of the atoms that the zero-point terms cover, with those under 50 cm⁻¹ raised to that. The spread is that of the methods with dispersion. It isn't the whole error, since tunnelling, other paths, anharmonic motion and the other atoms' entropy are left out. None is given where a barrier is too low for the theory, or from a molecule that the method binds by under 3kT. They haven't been checked against measurements, and aren't rates of growth or etching.", "tables": [{"of": "From the surface before the step over the saddle. The products lie above this saddle, so the whole step can be far slower.", "rates": [{"celsius": 400, "log10_per_second": {"r²SCAN+rVV10": -6.3, "CCSD(T) on a cluster": -6.5, "HSE06-D3(BJ)": -5.6, "rev-vdW-DF2": -4.5, "RPBE": -4.1, "ωB97M-V on a cluster": -7.1}, "spread_in_decades": 2.6}, {"celsius": 600, "log10_per_second": {"r²SCAN+rVV10": -1.7, "CCSD(T) on a cluster": -1.8, "HSE06-D3(BJ)": -1.1, "rev-vdW-DF2": -0.2, "RPBE": 0.0, "ωB97M-V on a cluster": -2.3}, "spread_in_decades": 2.1}, {"celsius": 800, "log10_per_second": {"r²SCAN+rVV10": 1.2, "CCSD(T) on a cluster": 1.1, "HSE06-D3(BJ)": 1.7, "rev-vdW-DF2": 2.4, "RPBE": 2.6, "ωB97M-V on a cluster": 0.7}, "spread_in_decades": 1.7}, {"celsius": 1000, "log10_per_second": {"r²SCAN+rVV10": 3.2, "CCSD(T) on a cluster": 3.1, "HSE06-D3(BJ)": 3.6, "rev-vdW-DF2": 4.2, "RPBE": 4.4, "ωB97M-V on a cluster": 2.8}, "spread_in_decades": 1.4}]}]}, "notes": ["CCSD(T) on a cluster gave no energy for the surface after the step. A closed shell or a doublet on the cluster can't stand for the slab's spin.", "HSE06-D3(BJ)'s values, and those on a cluster that build on them, are less sure, since the program warned of the saddle and the path's end (dispersion reference change).", "ωB97M-V on a cluster gave no energy for the surface after the step. A closed shell or a doublet on the cluster can't stand for the slab's spin."], "states": {"about": "All of these are r²SCAN+rVV10's, unless a key names another method. An atom's number is its place in the cell, and a bonded neighbour is any atom within about 1.3 times the sum of the covalent radii, which at a saddle can be a mere contact. Energies count from the surface before the step, with any arriving gas far away. An imaginary wavenumber is from DFT's curvature along a direction that the optimiser's model gave, so its size is a lower limit. Stiff vibrations are the harmonic ones above 1300 cm⁻¹, of the atoms around the reacting bonds alone. Bader's charges are left out where their basins were doubtful, and on a slab with covalent bonds between like atoms, where their signs can mislead. Löwdin's are on another scale, and are too positive by the electrons that their orbitals miss, as their mean shows. Atoms' moments are Hirshfeld's. A slab's gap and edges are those of the whole thin slab at its k-points, surface states and underside included, so they aren't the material's own. Those points omit Γ, so they can overstate even the slab's gap, and serve only to compare states. Where a molecule has no bound empty level, its LUMO is a state of its box. The dipole is the whole cell's, and is positive where its positive end is on top.", "in_order": [{"state": "the surface before the step", "is": "a minimum", "energy_eV": 0.0, "lengths_Å": {"Cl296–H295": 3.62, "Si4–H295": 1.49, "Si3–Cl296": 2.09}, "stiff_vibrations_per_cm": [2158], "bonded_neighbours_Å": {"Si3": "Cl296 2.09, Si4 2.43, Si27 2.43, Si31 2.46", "Si4": "H295 1.49, Si3 2.43, Si28 2.43, Si32 2.45", "H295": "Si4 1.49", "Cl296": "Si3 2.09"}, "loewdin_charges_e": {"Si3": 0.38, "Si4": 0.15, "H295": -0.04, "Cl296": -0.24, "mean of all atoms": 0.04}, "gap_eV": {"r²SCAN+rVV10": 1.41, "HSE06-D3(BJ)": 1.85}, "band_edges_from_the_vacuum_eV": {"r²SCAN+rVV10": {"highest_filled": -5.35, "lowest_empty": -3.93}, "HSE06-D3(BJ)": {"highest_filled": -5.58, "lowest_empty": -3.74}}, "dipole_e_Å": 0.31}, {"state": "the path's start", "is": "a minimum", "energy_eV": 0.0, "lengths_Å": {"Cl296–H295": 3.61, "Si4–H295": 1.49, "Si3–Cl296": 2.09}}, {"state": "the saddle", "is": "a saddle", "energy_eV": 2.72, "lengths_Å": {"Cl296–H295": 1.33, "Si4–H295": 2.4, "Si3–Cl296": 3.15}, "angles_deg": {"Si4–H295–Cl296": 152, "Si3–Cl296–H295": 57}, "imaginary_wavenumber_per_cm": 37, "stiff_vibrations_per_cm": [2195], "bonded_neighbours_Å": {"Si3": "Si4 2.32, Si27 2.39, Si31 2.43", "Si4": "Si3 2.32, Si28 2.46, Si32 2.46", "H295": "Cl296 1.33", "Cl296": "H295 1.33"}, "loewdin_charges_e": {"Si3": 0.25, "Si4": -0.17, "H295": 0.23, "Cl296": -0.2, "mean of all atoms": 0.04}, "gap_eV": {"r²SCAN+rVV10": 0.98, "HSE06-D3(BJ)": 1.34}, "dipole_e_Å": 0.23}, {"state": "the path's end", "is": "a minimum", "energy_eV": 2.69, "lengths_Å": {"Cl296–H295": 1.32, "Si4–H295": 2.39, "Si3–Cl296": 3.99}, "stiff_vibrations_per_cm": [2327], "bonded_neighbours_Å": {"Si3": "Si4 2.29, Si27 2.39, Si31 2.43", "Si4": "Si3 2.29, Si28 2.44, Si32 2.45", "H295": "Cl296 1.32", "Cl296": "H295 1.32"}, "loewdin_charges_e": {"Si3": 0.2, "Si4": -0.13, "H295": 0.22, "Cl296": -0.23, "mean of all atoms": 0.04}, "gap_eV": {"r²SCAN+rVV10": 0.93, "HSE06-D3(BJ)": 1.28}, "dipole_e_Å": 0.12}, {"state": "the surface after the step", "is": "a minimum", "bonded_neighbours_Å": {"Si3": "Si4 2.26, Si27 2.41, Si31 2.41", "Si4": "Si3 2.26, Si28 2.42, Si32 2.42"}, "loewdin_charges_e": {"Si3": 0.04, "Si4": -0.01, "mean of all atoms": 0.04}, "moments_muB": {"cell": 0.0, "Si4": -0.32, "Si3": 0.3}, "gap_eV": {"r²SCAN+rVV10": 0.92, "HSE06-D3(BJ)": 1.23}, "band_edges_from_the_vacuum_eV": {"r²SCAN+rVV10": {"highest_filled": -4.82, "lowest_empty": -3.9}, "HSE06-D3(BJ)": {"highest_filled": -4.94, "lowest_empty": -3.71}}, "dipole_e_Å": 0.43}, {"state": "the leaving gas", "is": "a molecule of HCl", "lengths_Å": {"Cl296–H295": 1.28}, "stiff_vibrations_per_cm": [2970], "bonded_neighbours_Å": {"H295": "Cl296 1.28", "Cl296": "H295 1.28"}, "loewdin_charges_e": {"H295": 0.28, "Cl296": -0.19, "mean of all atoms": 0.05}, "homo_lumo_gap_eV": {"r²SCAN+rVV10": 7.77, "HSE06-D3(BJ)": 8.29}}]}, "structures": {"about": "Positions in Å of the reacting groups and the atoms that hold them, with the vacuum along +z. The slab is periodic in its plane, so two bonded atoms may be printed a cell apart. The minima and saddles are r²SCAN+rVV10's.", "the path's start": "Si3 8.40 15.07 14.88; Si4 10.83 15.06 14.90; Si27 7.74 13.12 13.57; Si28 11.47 13.13 13.57; Si31 7.80 17.19 13.79; Si32 11.42 17.18 13.80; H295 11.27 15.07 16.33; Cl296 7.69 15.09 16.84", "the saddle": "Si3 8.65 15.06 14.46; Si4 10.90 15.07 15.03; Si27 7.72 13.05 13.57; Si28 11.48 13.15 13.60; Si31 7.80 17.24 13.78; Si32 11.42 17.15 13.82; H295 9.52 15.35 16.97; Cl296 8.33 15.53 17.55", "the path's end": "Si3 8.65 15.07 14.44; Si4 10.88 15.07 14.95; Si27 7.72 13.05 13.57; Si28 11.48 13.13 13.58; Si31 7.80 17.25 13.81; Si32 11.41 17.18 13.83; H295 10.13 15.99 17.02; Cl296 9.59 16.80 17.91"}, "notes_on_the_results": {"doubts": ["In at least one state a bare dimer is flat, with opposed spins, where the clean face's are buckled. "]}, "run_times": ["relaxations with the learned potential PET-MAD and D3(BJ) (296 atoms): 36 s on 8 vCPUs (Intel Xeon).", "search for the step's paths with the learned potential PET-MAD and D3(BJ) (296 atoms): 7,453 s on 16 vCPUs (AMD EPYC).", "r²SCAN+rVV10 relaxation in our DFT code, with the learned potential PET-MAD choosing the steps, 5 runs (294 to 296 atoms): 188 to 2,048 s each on 16 vCPUs (AMD EPYC).", "a run of our DFT code that needed more memory, 11 runs (294 to 296 atoms): 168 to 870 s each on 16 vCPUs (AMD EPYC, Intel Xeon).", "r²SCAN+rVV10 single point in our DFT code, with a search for lower electronic states, 9 runs (294 to 296 atoms): 267 to 1,864 s each on 32 vCPUs (AMD EPYC, Intel Xeon).", "r²SCAN+rVV10 search for saddles and their ends in our DFT code, with the learned potential PET-MAD choosing the steps (296 atoms): 4,612 s on 16 vCPUs (Intel Xeon).", "r²SCAN+rVV10 relaxation of a molecule in our DFT code, with the learned potential PET-MAD choosing the steps (2 atoms): 30 s on 8 vCPUs (Intel Xeon).", "r²SCAN+rVV10 single point of a molecule in our DFT code, with a search for lower electronic states (2 atoms): 29 s on 8 vCPUs (AMD EPYC).", "rev-vdW-DF2 single point of a molecule in our DFT code, with a search for lower electronic states (2 atoms): 17 s on 8 vCPUs (Intel Xeon).", "RPBE single point of a molecule in our DFT code, with a search for lower electronic states (2 atoms): 7 s on 8 vCPUs (Intel Xeon).", "HSE06-D3(BJ) single point of a molecule in our DFT code, with a search for lower electronic states (2 atoms): 18 s on 8 vCPUs (AMD EPYC).", "rev-vdW-DF2 single point in our DFT code, with a search for lower electronic states (296 atoms): 200 s on 32 vCPUs (AMD EPYC).", "RPBE single point in our DFT code, with a search for lower electronic states (296 atoms): 261 s on 16 vCPUs (AMD EPYC).", "HSE06-D3(BJ) single point in our DFT code, with a search for lower electronic states (296 atoms): 50 s on one H200.", "rev-vdW-DF2 single points on 3 structures in our DFT code, with a search for lower electronic states (296 atoms): 714 s on 32 vCPUs (AMD EPYC).", "RPBE single points on 3 structures in our DFT code, with a search for lower electronic states (296 atoms): 1,723 s on 16 vCPUs (AMD EPYC).", "HSE06-D3(BJ) single points on 3 structures in our DFT code, with a search for lower electronic states (296 atoms): 165 s on one H200.", "r²SCAN+rVV10 force constants by finite differences in our DFT code, 4 runs (294 to 296 atoms): 1,985 to 9,874 s each on 16 vCPUs (AMD EPYC).", "r²SCAN+rVV10 force constants by finite differences in our DFT code (2 atoms): 32 s on 8 vCPUs (Intel Xeon).", "single points of a molecule or a capped cluster in HSE06-D3(BJ), ωB97M-V, r²SCAN+rVV10, in a triple-zeta basis, in our DFT code, 4 runs (2 to 23 atoms): 5 to 36 s each on 8 vCPUs (Intel Xeon).", "CCSD(T) of a molecule or a capped cluster in a triple-zeta basis, with MP2 in a quadruple-zeta one, in our DFT code, 3 runs (23 atoms): 70 to 138 s each on 32 vCPUs (AMD EPYC).", "CCSD(T) of a molecule or a capped cluster in a triple-zeta basis, with MP2 in a quadruple-zeta one, in our DFT code (2 atoms): 5 s on 8 vCPUs (Intel Xeon)."]}